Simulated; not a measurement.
{"formula": "C4H8ErNO8", "space_group": "P2_1", "property": "band gap", "method": {"name": "HSE06, without phonons or spin–orbit coupling", "program": "our DFT code"}, "notes": ["Real 4f levels can lie within the gap, and absorb light below it.", "Coordinates of k are in the reciprocal axes of the conventional cell.", "The remaining notes are on the crystal's structure and ground state.", "Er is calculated as trivalent, with its 4f electrons held in the core, so their moment and levels are left out. Its PAW file is pslibrary's, regenerated with an added f projector that was set by agreement with VASP."], "values": {"band_gap_eV": 6.25, "gap_type": "direct", "valence_top_at": "zone-boundary point k = (0.5, 0, 0)", "conduction_bottom_at": "zone-boundary point k = (0.5, 0, 0)", "least_direct_gap_eV": 6.25}, "structure": {"cell": {"a": 6.482, "b": 7.34, "c": 8.619, "beta": 92.83}, "sites": [["N", "2a", 0.0646, -0.0026, 0.1662], ["H", "2a", 0.0535, 0.8571, 0.1561], ["H", "2a", 0.078, 0.5541, 0.8524], ["H", "2a", 0.1051, 0.7851, 0.4298], ["H", "2a", 0.1085, 0.031, 0.2802], ["H", "2a", 0.1679, 0.0534, 0.0915], ["H", "2a", 0.2039, 0.3993, 0.2523], ["H", "2a", 0.4437, 0.6056, 0.6317], ["H", "2a", 0.515, 0.9106, 0.0761], ["Er", "2a", 0.3057, 0.0514, 0.7125], ["C", "2a", 0.0377, 0.7331, 0.5352], ["C", "2a", 0.1918, 0.5458, 0.2269], ["C", "2a", 0.4275, 0.4624, 0.5952], ["C", "2a", 0.463, 0.3017, 0.0091], ["O", "2a", 0.0145, 0.6088, 0.188], ["O", "2a", 0.1036, 0.115, 0.4797], ["O", "2a", 0.1081, 0.7926, 0.6632], ["O", "2a", 0.3162, 0.3617, 0.6748], ["O", "2a", 0.3504, 0.6419, 0.2379], ["O", "2a", 0.341, 0.1742, 0.9682], ["O", "2a", 0.4427, 0.8129, 0.8608], ["O", "2a", 0.4799, 0.911, 0.5219]], "relaxed_in": "r²SCAN+rVV10", "starting_structure": "a measured one from the Crystallography Open Database"}, "ground_state": {"method": "r²SCAN+rVV10", "program": "our DFT code", "energy_above_hull_meV_per_atom": 111, "band_gap_eV": 4.91, "magnetic_order_without_4f_moments": "none"}, "notes_on_the_results": {"on_the_method": {"known_error": "In our tests on 19 crystals other than halides to which it gave over 6 eV, HSE06 missed the measured gap, mostly an edge of absorption, by 0.65 eV on average, and was usually too narrow."}}, "run_times": {"this_property": ["Our DFT code, HSE06 single point with band energies (44 atoms, 12 k-points, bands at 8 k-points): 4.4 min on 16 vCPUs (AMD EPYC)."]}}